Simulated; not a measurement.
{"formula": "Y2NbIr4Ge3", "space_group": "P-4m2", "property": "Bader charges", "method": {"name": "r²SCAN, with Bader's analysis of the density", "program": "our DFT code", "known_error": "In our tests on over 100 crystals, our DFT code's and VASP's mean charges of an element differed by 0.01 e in the median, and by about 0.3 e at most, in perchlorates, where our DFT code's match a calculation with all the electrons."}, "notes": ["Sites are numbered by element in the order of the structure's list, and are given only where an element's atoms differ by 0.05 e or more.", "A Bader charge is not an oxidation state: in a salt it's usually smaller, and in an alloy it also counts how the atoms share the space.", "Our own script averages the atoms' charges, and gives any maximum of the density on a bond between two like atoms of a non-metal or metalloid to those atoms.", "Electrons between the atoms, as in an electride, count as an atom's unless the density has a maximum there.", "The values leave out spin–orbit coupling."], "values": {"mean_charges_e": {"Y": 1.81, "Nb": 1.25, "Ir": -1.32, "Ge": 0.14}, "charges_of_unlike_sites_e": {"Ir1": -0.93, "Ir2": -0.95, "Ir3": -1.7, "Ge1": 0.06, "Ge2": 0.17}, "mean_basin_volumes_Å3": {"Y": 15.0, "Nb": 14.5, "Ir": 22.9, "Ge": 15.1}}, "structure": {"cell": {"a": 4.118, "c": 10.688}, "sites": [["Y", "2g", 0, 0.5, 0.2658], ["Nb", "1a", 0, 0, 0], ["Ir", "1c", 0.5, 0.5, 0.5], ["Ir", "1d", 0, 0, 0.5], ["Ir", "2g", 0, 0.5, 0.8574], ["Ge", "1b", 0.5, 0.5, 0], ["Ge", "2g", 0, 0.5, 0.6296]], "relaxed_in": "r²SCAN", "starting_structure": "a calculated one from the Alexandria database"}, "ground_state": {"method": "r²SCAN", "program": "our DFT code", "energy_above_hull_meV_per_atom": 56, "magnetic_order": "none"}, "run_times": {"this_property": ["Our DFT code, r²SCAN single point with Bader charges (10 atoms, 486 k-points): 44 s on 4 vCPUs (AMD EPYC)."]}}